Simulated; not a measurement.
{"film": "Ir", "face": "Ir(111)", "precursor": "Ir(acac)(CO)2", "co_reactants": ["O3", "H2"], "abbreviations": {"Hacac": "acetylacetone (enol), C5H8O2", "acac": "acetylacetonate, C5H7O2"}, "about": "A calculated cycle of thermal atomic layer deposition (ALD), in growth on one face of the film itself, so it says nothing of nucleation on another material. Its values are calculated, and use a measurement only where they say so. The precursor and the process may never have been tried, and volatility wasn't calculated. * marks an adsorbed species, (g) a gas and (s) a solid. Formulas show which atoms are joined, and no multiple bonds.", "caveat": "In rev-vdW-DF2's tests of this slab with Cl, CO and an adatom, a finer k-mesh than the energies' moved an energy of adsorption by up to 0.02 eV (1.0%), a wider cell (where the site was the same) by 0.05 eV (2.3%), and more held layers by 0.06 eV (2.9%), where the percentages are of those energies' mean size.", "series": ["Thermal ALD on Ir(111) with O3 and then H2, in which the metal's precursor changes", "Thermal ALD on Ir(111) from Ir(acac)(CO)2, in which the co-reactant changes", "Thermal ALD from Ir(acac)(CO)2 and O3 and then H2, in which the film or its face changes"], "conditions": "Ir(acac)(CO)2 at 10 Pa for 2 s, then O3 at 100 Pa for 10 s, then H2 at 100 Pa for 10 s, each followed by 5 s in vacuum.", "method": {"slab": "The slab was cut from the crystal at rev-vdW-DF2's lattice (a = 3.859 Å), and is 11.1 Å thick, with its lowest 67% of atoms held.", "dft": "Plane-wave PAW DFT in our DFT code. Each adsorbed fragment and each step was calculated alone on a slab about 11 to 14 Å wide. Learned potentials proposed poses and paths, and rev-vdW-DF2 gave the structures and the adsorbates' harmonic vibrations. r²SCAN+rVV10, optB88-vdW and RPBE are single points on those. optB88-vdW is close kin to rev-vdW-DF2, so their agreement shows little. RPBE has no dispersion, and can leave a molecule unbound on those structures, which acts as a false barrier to its landing, so its kinetics means little for bulky precursors.", "network": "The steps were listed by rule: the loss of each ligand, the scissions of small fragments, chosen transfers of H and of ligands, and the ways to volatile products. A step outside that list may be faster. A metal complex or silane that any of our cycles doses is taken only in the pose in which it lands, even where a step makes it on the face. Some have a form that is lower by 0.2 to about 2 eV, so such a step can be far too slow. A larger ligand breaks down only by the one or two routes that a rough search with the learned potential PET-MAD found easiest, and takes H in one order. That choice matters: for one Ru precursor, adding other cycles' carbon fragments cut the growth 7 to 600 times, and the precursor's own deposition thousands of times.", "rates": "Harmonic transition-state theory, on the adsorbates' own modes less a saddle's lowest, with those under 50 cm⁻¹ raised to that, and ideal gases with their full entropy. There's no tunnelling, and equivalent paths count once. Diffusion and a molecule's landing in its adsorbed state are assumed to have no barrier. An atom joins or leaves a solid, with no barrier, as a bare adatom. On a flat face a lone one usually lies well above the solid, so the last ligand may leave more easily at a real step or island. A metal atom can also do so with one of the face's O, as at a kink, and in a further run with one halogen. Either can give etching, which may or may not be real. Where DFT's layers of a compound film's own elements, or of Al or Zn, gather into islands, atoms also pass straight between those and the solids, which can speed etching as well as growth, though a step's values are a lone adatom's. Other atoms first have to leave theirs.", "simulation": "Our own mean-field rate equations, with 15 sites a nm² and nothing fitted to measurements, ran from the clean face for up to 100 cycles. Residues can go on building up for thousands, so even a growth that isn't marked as still changing may later fall, or stop. By-products never return, one with a metal, Si or B but no C or H leaves no faster than its vapour pressure in that functional allows (where it isn't also a reactant, and the calculated solids and 100 Pa of O2 can make it up; RPBE's is often many powers of ten above the others', and can give false etching), and the face keeps its structure. In a cycle, residues stay on top and block the face, and a solid that their chemical potentials favour is only noted. The precursor was also run by itself, on the steps that all its cycles on this face share, and once more with its metal's carbides, nitrides, oxides and phosphides free to grow and one atomic layer of the film within reach. Any carbon of its own can also become graphite, with no barrier, in a third such run, and in no other. In those three its own O, and its N except on a nitride, are crowded as its other fragments are. No other solid has a surface of its own, so the model can miss the growth of an oxide that ends a real window. The cycles ended sooner only where they repeated exactly, or were very slow to integrate. Any others are marked as still changing if their deposit varied by over 5% plus 0.005 atoms a nm² in the last 30, unless they swing. A swing's mean can depend on the time steps. Bare foreign adatoms that are under 1e-20 a site name no solid, unless the face also holds islands of them, or bare carbon chains.", "crowding": "A fragment's binding weakens as in DFT's layers of it, or of one with the same two or more atoms other than H, and steeply beyond the densest, which a small cell can make too sharp for a large ligand. Any other, and NH3, is raised by the layer's spreading pressure times its van der Waals footprint, and if it's volatile by at most its binding. Any attraction in DFT's layers is left out, unless single atoms gather into islands. A gas with a calculated vapour pressure counts as volatile above 1e-4 Pa, a sharp switch that can itself start or stop the growth. Only this cycle's own layers lend their curves, so another cycle on this face may crowd the same fragment differently. A molecule that may lie on top of the layer takes almost no room, so one that evaporates slowly can pile up past a layer. A metal complex's saddle is raised as its reactants are, and any other by the mean of its two sides. There are no hydrogen bonds between unlike species, so NH3 and H2O are hindered too much. In 5678 of our rev-vdW-DF2 calculations of a fragment or a saddle in a layer of another, made after this rule was chosen, the mean rise was 0.52 eV, and 0.80 eV by this rule, whose mean error was 0.50 eV (77% of the rises' mean size). 40% of those layers were of O, CO, Cl or F, and 75% on pure metals. A full layer can jam, since a step's products need their whole size in it, which can give a false lack of growth. Growth can be very sensitive to those sizes: making one residue 7% smaller cut one cycle's a hundredfold, and giving fragments that differ only in H their own sizes, in place of one, moved some onsets by over 200 K, in several functionals alike. The model also assumes that H crowds only H, that bare metal atoms crowd only each other, that a co-reactant's own O, N, halogen, Si, B, Al or Zn species crowd only each other (but for O beside a halide or oxide precursor), and that all the rest crowd each other. In DFT's layers those groups do crowd each other. The assumption stands in for a real layer's defects and for reactions on top of it, so the groups' amounts can add up to more than a real face holds. One further run has a single group. Where a layer was calculated in two cells, and its lone fragment binds more strongly in the wider one than in the narrower, that gain is left out, as is any smaller repulsion."}, "checks_against_measurements": ["This model missed our pass mark against published processes (70% of each outcome right, and temperatures within 50 K, better than guessing their median and 75% in order). So did an earlier version, whose cases guided its changes. It ran at its own doses, on flat faces, and is fitted to no case, but wasn't built blind to any. Growth counted, self-limited or not, at any temperature that the paper tried, unless one foreign solid stayed favoured. The figures are rev-vdW-DF2's. Its new cases are too few for a pass. Of 6 processes that grew the metal, it grew it in 3, but all of those are just old cases with one more dose. In 6 that grew an oxide or a nitride, it grew no metal, but nothing else either. For 7 precursors, its temperatures of decomposition were a mean 219 K from the published ones (42% of the absolute temperature; +162 K with its sign), or 120 K (23%; +40 K) if their carbon can become graphite, against 85 K for guessing their median. Many of the published ones are only upper bounds, and one is disputed. On the old cases, which are no test of the changes, it grew the metal in 19 of the 24 that did (RPBE in 4, and rev-vdW-DF2 in 2 if every adsorbate crowds every other), and wrongly in 3 of the 11 that didn't. It was off by 78 K (16%; +58 K) in 18 lowest reported temperatures of growth, against 47 K for guessing, and by 267 K (50%; +255 K) in 8 of decomposition, or 126 K (24%; +37 K) with graphite, against 86 K. Temperatures outside 50 to 650 °C count as those ends, and without graphite 9 of the 15 precursors didn't decompose below 650 °C. Most of the processes that grew the metal burn the ligands of Ru, Rh or Ir, and none confirms the model's growth from a chloride, or of a silicide or an aluminide.", "Against the tabulated enthalpies of 26 whole reactions of 12 precursors (halides, carbonyls and RuO₄), for each molecule of precursor, the mean absolute error was 1.57 eV (47% of the mean size) in rev-vdW-DF2, 1.59 (47%) in r²SCAN+rVV10, 1.94 (57%) in optB88-vdW and 1.76 (52%) in RPBE. Every one was too far uphill in every method, so the methods' spread doesn't show this error. VASP repeated three of them in all but RPBE, and was a further 0.05 to 0.36 eV uphill (2% to 13% of the error). In rev-vdW-DF2, 93 differences between them of over 0.3 eV (5.1 on average) were 15% off, and 95% had the right sign. So rev-vdW-DF2 missed our pass mark (0.5 eV and 15%). For 3 that burn two precursors' ligands, the mean absolute error was 5.53 eV (8.9% of the mean size) in rev-vdW-DF2, 4.46 (7.1%) in r²SCAN+rVV10, 5.67 (9.1%) in optB88-vdW and 4.88 (7.8%) in RPBE. So rev-vdW-DF2 missed our pass mark (the same).", "Against 15 barriers of small molecules on Ru, Rh, Ir and NiAl, derived from measurements (three are those of functionals that match molecular beams, one of them RPBE), the mean absolute error was 0.41 eV (46% of the mean size) in rev-vdW-DF2, 0.50 (55%) in r²SCAN+rVV10, 0.35 (39%) in optB88-vdW and 0.16 (18%) in RPBE. On average rev-vdW-DF2 put the 7 from the gas 0.56 eV (77%) too low, the 5 splittings on the surface 0.29 eV (31%) too low and the 3 recombinations 0.28 eV (22%) too high. In rev-vdW-DF2, 29 differences between them of over 0.2 eV (0.87 on average) were 58% off, and 86% had the right sign. So rev-vdW-DF2 missed our pass mark (0.2 eV and 25%, with differences under 50% off and 85% right in sign). RPBE met it. Trends between faces are barely tested. No measured case had a halogen, a precursor or a large ligand, or was on Mo or a silicide.", "Against 9 binding energies of H, O and small molecules on Ru, Rh and Ir, derived from measurements, the mean absolute error was 0.33 eV (29% of the mean size) in rev-vdW-DF2, 0.49 (43%) in r²SCAN+rVV10, 0.33 (29%) in optB88-vdW and 0.29 (25%) in RPBE. In rev-vdW-DF2, all of them were too strong. RPBE's error is mostly that of NH₃ and two alkanes, which it binds too weakly or not at all. In rev-vdW-DF2, 7 differences between them of over 0.2 eV (0.61 on average) were 25% off, and 100% had the right sign. So rev-vdW-DF2 missed our pass mark (0.2 eV and 25%, with differences under 50% off and 85% right in sign). Trends between faces are barely tested. No measured case had a halogen, a precursor or a large ligand, or was on Mo or a compound."], "this_network": {"fragments": 62, "steps": {"with a saddle": 119, "with no saddle on their lowest proposed path": 1, "with an estimated top": 3, "left out for want of a value": 1}, "layers": 11, "left_out": ["CH3CH* + O* → CH3C* + OH*"]}, "how_steps_are_given": "Each functional's list is the reaction energy and the barrier (electronic, in eV), and log10 of the rate constant per second at 200, 300 and 400 °C. All are for the bare face, and count from reactants that lie apart, so crowding changes them. A rate is the constant times each reactant's coverage, and a landing's is for one site at its dose's pressure. The bonds and the prefactor are rev-vdW-DF2's, and the prefactor goes with the electronic barrier at 300 °C. The lists of fastest steps rank only scissions, chosen transfers and desorption, and not additions or most other reverse steps, which may be faster.", "cycle": {"simulation": "rev-vdW-DF2's at 225 °C", "outcome": "self-limited growth", "its last cycle's balance for each Ir atom, to two figures, without traces but with side reactions, which an endless supply of gas can make huge": "Ir(acac)(CO)2(g) + 220000 O3(g) + 2 H2(g) → Ir(s) + 3.8 CO2(g) + 3.2 CO(g) + 320000 O2(g) + 5.5 H2O(g)", "route": "One closed route along that cycle's net flows, for one unit of Ir. Others run beside it, so its net reaction needn't be the balance. On balance this route takes up no H2.", "net": {"reaction": "Ir(acac)(CO)2(g) + 19/2 O3(g) → Ir(s) + 3 CO2(g) + 4 CO(g) + 19/2 O2(g) + 7/2 H2O(g)", "electronic energy, and free energy at 200, 300 and 400 °C with each gas at 1 bar, in eV": {"rev-vdW-DF2": [-28.29, -35.09, -36.48, -37.84], "r²SCAN+rVV10": [-32.49, -39.29, -40.68, -42.04], "optB88-vdW": [-28.78, -35.58, -36.97, -38.33], "RPBE": [-29.93, -36.73, -38.12, -39.48]}, "agreement": "The functionals agree on the sign at 300 °C, where they differ by up to 4.20 eV, or 11% of its mean size.", "by_other_methods": {"about": "Enthalpy at 298 K, partly from measurement. The gases and the solid's free atoms are in each method, in Gaussians, with rev-vdW-DF2's vibrations. The atoms condense by their elements' measured enthalpies of sublimation (CRC Handbook, 2000), and a compound forms from its elements in rev-vdW-DF2. It has no spin–orbit coupling, whose lowering of a heavy atom would put deposition further downhill. No rate or simulation uses it. Against the tabulated enthalpies of 12 reductions of gaseous halides and oxides by H₂, the mean absolute error was 0.46 eV (20% of the mean size) in ωB97M-V, 0.55 (23%) in ωB97M(2) and 0.35 (15%) in CCSD(T). So ωB97M-V missed our pass mark (0.5 eV and 15%). On the 26 reactions by which the slabs' methods were checked, the mean absolute error was 0.72 eV (21% of the mean size) in ωB97M-V, 0.85 (25%) in ωB97M(2) and 0.32 (9.4%) in CCSD(T). On the 3 that burn ligands, the mean absolute error was 1.68 eV (2.7% of the mean size) in ωB97M-V, 1.68 (2.7%) in ωB97M(2) and 0.32 (2.1%) in CCSD(T) (on the 1 that gave a value). No scored case had Rh or Ir.", "enthalpy_at_25_°C_eV": {"CCSD(T)": -33.38, "ωB97M-V": -36.27, "ωB97M(2)": -35.25}}}, "doses": [{"dose": "Ir(acac)(CO)2", "sum": "Ir(acac)(CO)2(g) → Ir(s) + 4 CO(g) + 2 H2(g) + 3 CH*", "steps": [{"step": "Ir(acac)(CO)2(g) → Ir(acac)(CO)2*", "rev-vdW-DF2": [-2.99, 0.0, 3.6, 3.6, 3.6], "r²SCAN+rVV10": [-3.57, 0.0, 3.6, 3.6, 3.6], "optB88-vdW": [-3.0, 0.0, 3.6, 3.6, 3.6], "RPBE": [-0.96, 0.0, 3.6, 3.6, 3.6]}, {"step": "Ir(acac)(CO)2* → Ir(acac)(CO)* + CO*", "rev-vdW-DF2": [-0.07, 0.42, 7.6, 8.3, 8.8], "r²SCAN+rVV10": [-0.07, 0.35, 8.3, 8.9, 9.4], "optB88-vdW": [-0.08, 0.45, 7.3, 8.1, 8.6], "RPBE": [-0.33, 0.79, 3.7, 5.1, 6.1], "bonds_at_the_saddle": "Ir–C 2.91 Å", "log10_prefactor": 12.0}, {"step": "Ir(acac)(CO)* → Ir(CO)* + acac*", "rev-vdW-DF2": [0.37, 0.75, 4.7, 6.1, 7.0], "r²SCAN+rVV10": [0.31, 0.64, 6.0, 7.1, 7.8], "optB88-vdW": [0.47, 0.78, 4.4, 5.8, 6.8], "RPBE": [0.86, 1.25, -0.5, 1.7, 3.3], "bonds_at_the_saddle": "Ir–O 2.97 Å", "log10_prefactor": 12.7}, {"step": "acac* → CH3C(CH)O* + CH3CO*", "rev-vdW-DF2": [-0.71, 0.39, 9.1, 9.8, 10.3], "r²SCAN+rVV10": [-0.8, 0.41, 9.0, 9.7, 10.2], "optB88-vdW": [-0.7, 0.37, 9.3, 10.0, 10.4], "RPBE": [-0.94, 0.36, 9.5, 10.1, 10.6], "bonds_at_the_saddle": "C–C 2.10 Å", "log10_prefactor": 13.2}, {"step": "CH3C(CH)O* → CH3CO* + CH*", "rev-vdW-DF2": [-0.5, 0.61, 6.7, 7.7, 8.4], "r²SCAN+rVV10": [-0.59, 0.6, 6.7, 7.8, 8.5], "optB88-vdW": [-0.45, 0.69, 5.8, 7.0, 7.8], "RPBE": [-0.42, 0.76, 5.1, 6.4, 7.3], "bonds_at_the_saddle": "C–C 1.77 Å", "log10_prefactor": 13.1}, {"step": "CH3CO* → CH2CO* + H*", "times": "2", "rev-vdW-DF2": [0.23, 0.95, 3.2, 4.7, 5.8], "r²SCAN+rVV10": [0.11, 0.88, 3.9, 5.4, 6.4], "optB88-vdW": [0.33, 1.08, 1.8, 3.5, 4.8], "RPBE": [0.49, 1.19, 0.6, 2.6, 4.0], "bonds_at_the_saddle": "C–H 1.48 Å", "log10_prefactor": 13.1}, {"step": "CH2CO* → CHCO* + H*", "times": "2", "rev-vdW-DF2": [-0.23, 0.38, 10.8, 11.3, 11.7], "r²SCAN+rVV10": [-0.17, 0.45, 10.1, 10.7, 11.2], "optB88-vdW": [-0.22, 0.42, 10.3, 10.9, 11.4], "RPBE": [-0.35, 0.26, 12.1, 12.4, 12.6], "bonds_at_the_saddle": "C–H 1.43 Å", "log10_prefactor": 14.7}, {"step": "CHCO* → CO* + CH*", "times": "2", "rev-vdW-DF2": [-1.31, 0.41, 9.4, 10.1, 10.6], "r²SCAN+rVV10": [-1.49, 0.37, 9.9, 10.5, 10.9], "optB88-vdW": [-1.3, 0.44, 9.2, 9.9, 10.4], "RPBE": [-1.37, 0.39, 9.6, 10.3, 10.8], "bonds_at_the_saddle": "C–C 1.66 Å", "log10_prefactor": 13.7}, {"step": "Ir(CO)* → Ir* + CO*", "rev-vdW-DF2": [0.11, 0.48, 7.4, 8.2, 8.8], "r²SCAN+rVV10": [0.08, 0.45, 7.6, 8.4, 9.0], "optB88-vdW": [0.12, 0.52, 6.9, 7.9, 8.5], "RPBE": [0.26, 0.73, 4.7, 6.0, 7.0], "bonds_at_the_saddle": "Ir–C 2.27 Å", "log10_prefactor": 12.4}, {"step": "CO* → CO(g)", "times": "4", "rev-vdW-DF2": [2.18, 2.18, -6.5, -2.7, 0.0], "r²SCAN+rVV10": [2.43, 2.43, -9.2, -4.8, -1.8], "optB88-vdW": [2.13, 2.13, -6.0, -2.3, 0.4], "RPBE": [1.8, 1.8, -2.5, 0.7, 2.9], "log10_prefactor": 16.5}, {"step": "2 H* → H2*", "times": "2", "rev-vdW-DF2": [0.96, 1.01, 4.0, 6.0, 7.3], "r²SCAN+rVV10": [1.18, 1.19, 2.2, 4.4, 6.0], "optB88-vdW": [0.88, 0.95, 4.7, 6.5, 7.8], "RPBE": [0.77, 0.93, 4.9, 6.7, 7.9], "bonds_at_the_saddle": "H–H 0.76 Å", "log10_prefactor": 14.9}, {"step": "H2* → H2(g)", "times": "2", "rev-vdW-DF2": [0.05, 0.05, 11.1, 11.0, 11.0], "r²SCAN+rVV10": [0.06, 0.06, 11.0, 10.9, 10.9], "optB88-vdW": [0.06, 0.06, 11.0, 10.9, 10.9], "RPBE": [-0.02, 0.0, 11.8, 11.6, 11.5], "log10_prefactor": 11.4}, {"step": "Ir* → Ir(s)", "reaction_energy_eV": {"rev-vdW-DF2": -1.83, "r²SCAN+rVV10": -1.93, "optB88-vdW": -1.73, "RPBE": -1.72}}]}, {"dose": "O3", "sum": "19/2 O3(g) + 3 CH* → 3 CO2(g) + 19/2 O2(g) + 3/2 H2O(g) + 2 O*", "steps": [{"step": "O3(g) → O3*", "times": "19/2", "rev-vdW-DF2": [-2.67, 0.0, 5.1, 5.0, 5.0], "r²SCAN+rVV10": [-3.07, 0.0, 5.1, 5.0, 5.0], "optB88-vdW": [-2.73, 0.0, 5.1, 5.0, 5.0], "RPBE": [-1.75, 0.0, 5.1, 5.0, 5.0]}, {"step": "O3* → O2* + O*, with no saddle by assumption", "times": "19/2", "note": "Many starts of O3* fell apart as they relaxed on the learned potential PET-MAD, so the simulation lets it split and rejoin with no saddle, beside any path that has one. DFT didn't test that.", "reaction_energy_eV": {"rev-vdW-DF2": -2.21, "r²SCAN+rVV10": -2.34, "optB88-vdW": -2.23, "RPBE": -2.12}}, {"step": "O2* → O2(g)", "times": "19/2", "rev-vdW-DF2": [1.59, 1.59, 0.3, 3.2, 5.1], "r²SCAN+rVV10": [1.55, 1.55, 0.8, 3.6, 5.5], "optB88-vdW": [1.61, 1.61, 0.2, 3.0, 5.0], "RPBE": [0.87, 0.87, 8.0, 9.5, 10.5], "log10_prefactor": 17.2}, {"step": "CH* + O* → HCO*", "times": "3", "rev-vdW-DF2": [0.29, 1.7, -4.9, -1.7, 0.5], "r²SCAN+rVV10": [0.35, 1.84, -6.3, -2.9, -0.5], "optB88-vdW": [0.21, 1.69, -4.7, -1.6, 0.6], "RPBE": [0.12, 1.67, -4.5, -1.4, 0.8], "bonds_at_the_saddle": "C–O 1.88 Å", "log10_prefactor": 13.2}, {"step": "HCO* → CO* + H*", "times": "3", "rev-vdW-DF2": [-1.07, 0.51, 8.8, 9.6, 10.2], "r²SCAN+rVV10": [-1.16, 0.61, 7.7, 8.8, 9.5], "optB88-vdW": [-1.07, 0.5, 8.9, 9.7, 10.3], "RPBE": [-1.24, 0.36, 10.4, 10.9, 11.3], "bonds_at_the_saddle": "C–H 1.18 Å", "log10_prefactor": 14.1}, {"step": "CO* + O* → CO2*", "times": "3", "rev-vdW-DF2": [0.8, 1.28, -0.9, 1.5, 3.2], "r²SCAN+rVV10": [0.99, 1.42, -2.3, 0.4, 2.2], "optB88-vdW": [0.75, 1.3, -1.0, 1.4, 3.0], "RPBE": [0.36, 1.35, -1.5, 1.0, 2.7], "bonds_at_the_saddle": "O–C 1.76 Å", "log10_prefactor": 12.8}, {"step": "CO2* → CO2(g)", "times": "3", "rev-vdW-DF2": [0.17, 0.17, 12.3, 12.5, 12.6], "r²SCAN+rVV10": [0.26, 0.26, 11.4, 11.7, 11.9], "optB88-vdW": [0.22, 0.22, 11.8, 12.0, 12.2], "RPBE": [-0.1, 0.0, 13.0, 13.1, 13.1], "log10_prefactor": 14.0}, {"step": "H* + O* → OH*", "times": "3/2", "rev-vdW-DF2": [0.26, 1.18, 1.0, 3.1, 4.6], "r²SCAN+rVV10": [0.29, 1.33, -0.6, 1.8, 3.5], "optB88-vdW": [0.25, 1.21, 0.7, 2.9, 4.4], "RPBE": [0.2, 1.17, 1.1, 3.2, 4.7], "bonds_at_the_saddle": "O–H 1.43 Å", "log10_prefactor": 13.5}, {"step": "OH* + H* → H2O*", "times": "3/2", "rev-vdW-DF2": [-0.23, 0.56, 7.7, 8.6, 9.3], "r²SCAN+rVV10": [-0.18, 0.68, 6.4, 7.5, 8.4], "optB88-vdW": [-0.23, 0.57, 7.5, 8.5, 9.2], "RPBE": [-0.38, 0.49, 8.4, 9.3, 9.8], "bonds_at_the_saddle": "O–H 1.48 Å", "log10_prefactor": 13.6}, {"step": "H2O* → H2O(g)", "times": "3/2", "rev-vdW-DF2": [0.53, 0.53, 10.0, 10.8, 11.3], "r²SCAN+rVV10": [0.7, 0.7, 8.2, 9.3, 10.1], "optB88-vdW": [0.52, 0.52, 10.1, 10.9, 11.4], "RPBE": [0.08, 0.08, 13.0, 13.1, 13.1], "log10_prefactor": 15.5}]}, {"dose": "H2", "sum": "2 H2(g) + 2 O* → 2 H2O(g)", "steps": [{"step": "H2(g) → H2*", "times": "2", "rev-vdW-DF2": [-0.05, 0.0, 5.8, 5.7, 5.7], "r²SCAN+rVV10": [-0.06, 0.0, 5.8, 5.7, 5.7], "optB88-vdW": [-0.06, 0.0, 5.8, 5.7, 5.7], "RPBE": [0.02, 0.02, 5.8, 5.7, 5.7]}, {"step": "H2* → 2 H*", "times": "2", "rev-vdW-DF2": [-0.96, 0.06, 10.7, 10.8, 10.9], "r²SCAN+rVV10": [-1.18, 0.0, 11.3, 11.3, 11.3], "optB88-vdW": [-0.88, 0.07, 10.6, 10.7, 10.8], "RPBE": [-0.77, 0.16, 9.6, 9.9, 10.1], "bonds_at_the_saddle": "H–H 0.76 Å", "log10_prefactor": 11.3}, {"step": "H* + O* → OH*", "times": "2", "values": "as above"}, {"step": "OH* + H* → H2O*", "times": "2", "values": "as above"}, {"step": "H2O* → H2O(g)", "times": "2", "values": "as above"}]}]}, "competing_reactions": {"fastest_steps_of_each_reactant_and_ligand": {"Ir(acac)(CO)2*": [{"step": "Ir(acac)(CO)2* → Ir(acac)(CO)* + CO*", "values": "as above"}, {"step": "Ir(acac)(CO)2* → Ir(CH3C(O)CC(CH3)O)(CO)2* + H*", "rev-vdW-DF2": [-0.22, 1.02, 3.0, 4.6, 5.7], "r²SCAN+rVV10": [-0.32, 0.99, 3.4, 4.9, 6.0], "optB88-vdW": [-0.03, 1.22, 0.9, 2.8, 4.2], "RPBE": [0.31, 1.53, -2.5, 0.1, 1.9], "bonds_at_the_saddle": "C–H 1.48 Å", "log10_prefactor": 13.6}, {"step": "Ir(acac)(CO)2* → Ir(CO)2* + acac*", "note": "Its top is the highest of several saddles.", "rev-vdW-DF2": [0.35, 1.16, 0.5, 2.6, 4.1], "r²SCAN+rVV10": [0.35, 1.17, 0.5, 2.6, 4.0], "optB88-vdW": [0.43, 1.21, 0.0, 2.2, 3.7], "RPBE": [0.48, 1.47, -2.7, -0.1, 1.8], "bonds_at_the_saddle": "Ir–O 2.51 Å", "log10_prefactor": 12.8}, {"step": "Ir(acac)(CO)2* → Ir(acac)(CO)2(g)", "rev-vdW-DF2": [2.99, 2.99, -12.9, -7.4, -3.6], "r²SCAN+rVV10": [3.57, 3.57, -19.0, -12.5, -7.9], "optB88-vdW": [3.0, 3.0, -13.0, -7.5, -3.7], "RPBE": [0.96, 0.96, 8.7, 10.4, 11.5], "log10_prefactor": 18.9}], "O3*": [{"step": "O3* → O2* + O*", "note": "Its lowest proposed path had no saddle. Any further barrier is the height of a pose on that path over the lowest one.", "rev-vdW-DF2": [-2.21, 0.0, 12.6, 12.5, 12.5], "r²SCAN+rVV10": [-2.34, 0.0, 12.9, 12.9, 12.8], "optB88-vdW": [-2.23, 0.0, 12.8, 12.8, 12.7], "RPBE": [-2.12, 0.04, 12.0, 12.1, 12.1], "log10_prefactor": 12.5}, {"step": "O3* → O3(g)", "rev-vdW-DF2": [2.67, 2.67, -11.4, -6.6, -3.2], "r²SCAN+rVV10": [3.07, 3.07, -15.6, -10.0, -6.2], "optB88-vdW": [2.73, 2.73, -12.0, -7.1, -3.6], "RPBE": [1.75, 1.75, -1.5, 1.6, 3.7], "log10_prefactor": 16.9}], "H2*": [{"step": "H2* → H2(g)", "values": "as above"}, {"step": "H2* → 2 H*", "values": "as above"}], "acac*": [{"step": "acac* → CH3C(O)CC(CH3)O* + H*", "rev-vdW-DF2": [-0.39, 0.5, 9.4, 10.2, 10.7], "r²SCAN+rVV10": [-0.48, 0.52, 9.2, 10.0, 10.5], "optB88-vdW": [-0.36, 0.51, 9.2, 10.0, 10.6], "RPBE": [-0.46, 0.32, 11.2, 11.7, 12.0], "bonds_at_the_saddle": "C–H 1.48 Å", "log10_prefactor": 14.5}, {"step": "acac* → CH3C(CH)O* + CH3CO*", "values": "as above"}, {"step": "acac* + O* → CH3C(O)CC(CH3)O* + OH*", "rev-vdW-DF2": [-0.13, 0.83, 5.7, 7.0, 8.0], "r²SCAN+rVV10": [-0.19, 0.88, 5.2, 6.6, 7.7], "optB88-vdW": [-0.11, 0.83, 5.6, 7.0, 8.0], "RPBE": [-0.26, 0.64, 7.7, 8.8, 9.5], "bonds_at_the_saddle": "C–H 1.28 Å, H–O 1.40 Å", "log10_prefactor": 14.4}], "CO*": [{"step": "CO* → CO(g)", "values": "as above"}, {"step": "CO* → C* + O*", "rev-vdW-DF2": [1.25, 3.12, -20.5, -14.8, -10.8], "r²SCAN+rVV10": [1.18, 3.24, -21.8, -15.9, -11.8], "optB88-vdW": [1.36, 3.23, -21.7, -15.8, -11.7], "RPBE": [1.66, 3.49, -24.5, -18.1, -13.6], "bonds_at_the_saddle": "C–O 1.82 Å", "log10_prefactor": 12.6}]}, "the_precursor_alone": {"about": "One dose and purge of the precursor on the clean face at 400 °C, in rev-vdW-DF2's simulation.", "gases_given_off_less_taken_up_per_nm2": {"CO(g)": 46, "H2(g)": 26, "C2H2(g)": 14, "Ir(acac)(CO)2(g)": -12, "CH2CO(g)": 0.66}, "left_on_each_nm2": {"C*": 3.1, "CH*": 1.4, "C2*": 0.85, "CHC*": 0.3}, "one_of_its_routes": "Ir(acac)(CO)2(g) → Ir(s) + 3/2 C2H2(g) + 4 CO(g) + 2 H2(g)", "steps": [{"step": "Ir(acac)(CO)2(g) → Ir(acac)(CO)2*", "values": "as above"}, {"step": "Ir(acac)(CO)2* → Ir(acac)(CO)* + CO*", "values": "as above"}, {"step": "Ir(acac)(CO)* → Ir(acac)* + CO*", "rev-vdW-DF2": [-0.04, 0.33, 8.7, 9.2, 9.6], "r²SCAN+rVV10": [-0.18, 0.22, 9.8, 10.1, 10.4], "optB88-vdW": [0.06, 0.34, 8.5, 9.1, 9.5], "RPBE": [0.39, 0.83, 3.3, 4.8, 5.9], "bonds_at_the_saddle": "Ir–C 2.63 Å", "log10_prefactor": 12.1}, {"step": "Ir(acac)* → Ir(CH3C(O)CC(CH3)O)* + H*", "rev-vdW-DF2": [-0.18, 0.9, 5.1, 6.5, 7.6], "r²SCAN+rVV10": [-0.25, 0.91, 4.9, 6.4, 7.5], "optB88-vdW": [-0.1, 0.95, 4.4, 6.0, 7.2], "RPBE": [0.08, 1.09, 3.0, 4.9, 6.1], "bonds_at_the_saddle": "C–H 1.50 Å", "log10_prefactor": 14.4}, {"step": "Ir(CH3C(O)CC(CH3)O)* → Ir* + CH3C(O)CC(CH3)O*", "rev-vdW-DF2": [0.32, 0.93, 3.7, 5.5, 6.7], "r²SCAN+rVV10": [0.33, 0.97, 3.3, 5.1, 6.4], "optB88-vdW": [0.27, 0.83, 4.8, 6.3, 7.4], "RPBE": [0.18, 0.78, 5.3, 6.7, 7.8], "bonds_at_the_saddle": "Ir–O 2.68 Å", "log10_prefactor": 13.6}, {"step": "CH3C(O)CC(CH3)O* → CH3C(C)O* + CH3CO*", "rev-vdW-DF2": [-0.19, 0.73, 5.0, 6.3, 7.1], "r²SCAN+rVV10": [-0.17, 0.74, 4.9, 6.2, 7.1], "optB88-vdW": [-0.17, 0.83, 4.0, 5.4, 6.4], "RPBE": [-0.48, 0.88, 3.5, 5.0, 6.0], "bonds_at_the_saddle": "C–C 1.90 Å", "log10_prefactor": 12.7}, {"step": "CH3C(C)O* → CH3CO* + C*", "rev-vdW-DF2": [-0.16, 0.63, 5.1, 6.3, 7.0], "r²SCAN+rVV10": [-0.36, 0.52, 6.3, 7.2, 7.8], "optB88-vdW": [-0.11, 0.71, 4.3, 5.6, 6.5], "RPBE": [0.12, 0.95, 1.7, 3.4, 4.6], "bonds_at_the_saddle": "C–C 1.96 Å", "log10_prefactor": 11.8}, {"step": "CH3CO* → CH2CO* + H*", "times": "2", "values": "as above"}, {"step": "CH2CO* → CHCO* + H*", "times": "2", "values": "as above"}, {"step": "CHCO* → CO* + CH*", "times": "2", "values": "as above"}, {"step": "CO* → CO(g)", "times": "4", "values": "as above"}, {"step": "C* + H* → CH*", "rev-vdW-DF2": [-0.47, 0.63, 6.5, 7.6, 8.4], "r²SCAN+rVV10": [-0.37, 0.68, 6.0, 7.2, 8.1], "optB88-vdW": [-0.5, 0.66, 6.2, 7.3, 8.2], "RPBE": [-0.54, 0.62, 6.6, 7.7, 8.5], "bonds_at_the_saddle": "C–H 1.53 Å", "log10_prefactor": 13.2}, {"step": "2 CH* → C2H2*", "times": "3/2", "rev-vdW-DF2": [0.63, 1.26, -0.6, 1.8, 3.5], "r²SCAN+rVV10": [0.71, 1.31, -1.2, 1.3, 3.0], "optB88-vdW": [0.56, 1.23, -0.3, 2.0, 3.6], "RPBE": [0.58, 1.23, -0.3, 2.0, 3.6], "bonds_at_the_saddle": "C–C 2.33 Å", "log10_prefactor": 12.9}, {"step": "C2H2* → C2H2(g)", "times": "3/2", "rev-vdW-DF2": [3.06, 3.06, -14.7, -9.2, -5.3], "r²SCAN+rVV10": [3.38, 3.38, -18.1, -12.0, -7.7], "optB88-vdW": [2.89, 2.89, -13.0, -7.7, -4.0], "RPBE": [2.31, 2.31, -6.8, -2.6, 0.3], "log10_prefactor": 17.7}, {"step": "2 H* → H2*", "times": "2", "values": "as above"}, {"step": "H2* → H2(g)", "times": "2", "values": "as above"}, {"step": "Ir* → Ir(s)", "values": "as above"}]}, "by_thermodynamics": {"about": "Each reactant's most favourable overall reaction by itself or with the film, whatever its rate, among the calculated solids and this network's gases, by rev-vdW-DF2's free energy at 300 °C.", "Ir(acac)(CO)2": {"reaction": "Ir(acac)(CO)2(g) → Ir(s) + 13/4 C(s) + 2 CO2(g) + 7/4 CH4(g)", "electronic energy, and free energy at 200, 300 and 400 °C with each gas at 1 bar, in eV": {"rev-vdW-DF2": [-2.57, -4.21, -4.52, -4.82], "r²SCAN+rVV10": [-2.59, -4.23, -4.54, -4.84], "optB88-vdW": [-2.44, -4.08, -4.39, -4.69], "RPBE": [-2.17, -3.81, -4.12, -4.43]}, "agreement": "The functionals agree on the sign at 300 °C, where they differ by up to 0.42 eV, or 10% of its mean size."}, "O3": {"reaction": "3/2 Ir(s) + O3(g) → 3/2 IrO2(s)", "electronic energy, and free energy at 200, 300 and 400 °C with each gas at 1 bar, in eV": {"rev-vdW-DF2": [-5.52, -4.38, -4.16, -3.93], "r²SCAN+rVV10": [-6.27, -5.12, -4.9, -4.68], "optB88-vdW": [-5.96, -4.81, -4.59, -4.37], "RPBE": [-4.19, -3.04, -2.82, -2.6]}, "agreement": "The functionals agree on the sign at 300 °C, where they differ by up to 2.08 eV, or 51% of its mean size."}, "H2": "none"}, "decomposition_in_the_gas": {"method": "Single points in Gaussian bases in our DFT code, on PBE0-D3(BJ) structures, for the single steps that a search with the learned potential OrbMol-v2 found likeliest. Saddles have transition-state theory's rates, and bonds that break without one a ceiling, from rejoining at every collision. The rates are for 10 Pa of the vapour in 100 Pa of N2, and are forward ones alone, so less is lost where the products rejoin. Surfaces, chains and routes of several steps aren't counted, and can be far faster. Against 5 measured rates of silanes' and aluminium alkyls' eliminations at high pressure, the rates were off by a mean factor of 18.1 in ωB97M-V, 19.8 in PBE0-D3(BJ) and 86.0 in r²SCAN-D4. As free-energy barriers, in ωB97M-V, 8 differences between them of over 0.2 eV (0.68 on average) were 29% off, and 100% had the right sign. So ωB97M-V missed our pass mark (tenfold, with differences under 50% off and 85% right in sign). No transition metal's rate was checked, nor the slowing at low pressure. These rates aren't in the simulation.", "Ir(acac)(CO)2": {"fastest_at_400_°C": "Ir(acac)(CO)2 → Ir(acac)(CO) + CO", "log10 of a ceiling on the calculated channels' forward rate per second at 200, 300 and 400 °C": {"ωB97M-V": [-11.7, -6.4, -2.7], "PBE0-D3(BJ)": [-14.8, -9.0, -5.0], "r²SCAN-D4": [-15.8, -9.8, -5.7], "ωB97M(2)": [-13.8, -8.1, -4.2], "CCSD(T)": [-12.9, -7.4, -3.6]}}, "O3": {"fastest_at_400_°C": "O3 → O2 + O", "log10 of a ceiling on the calculated channels' forward rate per second at 200, 300 and 400 °C": {"ωB97M-V": [0.5, 1.8, 2.7], "PBE0-D3(BJ)": [0.5, 1.8, 2.7], "r²SCAN-D4": [-1.4, 0.2, 1.4], "ωB97M(2)": [0.3, 1.6, 2.5], "CCSD(T)": [-1.6, 0.1, 1.3]}}, "H2": {"fastest_at_400_°C": "H2 → 2 H", "log10 of a ceiling on the calculated channels' forward rate per second at 200, 300 and 400 °C": {"ωB97M-V": [-39.8, -31.6, -25.8], "PBE0-D3(BJ)": [-38.0, -30.1, -24.5], "r²SCAN-D4": [-39.4, -31.3, -25.6], "ωB97M(2)": [-39.8, -31.6, -25.8], "CCSD(T)": [-40.2, -31.9, -26.1]}}}}, "simulated_growth": {"about": "Simulated every 25 °C. Growth is the metal's atoms a nm² in the last cycle, and counts from 0.15. It's unlimited, as in chemical vapour deposition, if it's over 30 or if a dose of the precursor by itself still deposits over a quarter as much after 200 to 1,900 s of it, on the shared steps, which lack any traps or routes that this cycle's add. That deposit may then still be changing, by tenfold or more. What one reactant deposits otherwise is named at about that share, and etching is a net loss of the metal. Such rates assume an endless supply of gas. Self-limited growth needn't be saturated, since the cycle may clear the residues that stop a reactant by itself. A window is where growth is self-limited, the metal's share of the deposit is within 9 at.% of the film's, the precursor doesn't go on depositing with its residues, and no foreign solid is named. One is named only if it's favoured at the end of every dose (in unlimited growth, of the precursor's), among the elements and the incomplete set of compounds, nearly all binary, that were calculated. The face also has to hold over one atom a nm² of each of its foreign elements, even if only in whole ligands, so a solid may be favoured within a window too. Of several, the one that gains most for each of its atoms is named, though another may be more stable. All four functionals put every checked deposition from a halide, a carbonyl or RuO4 too far uphill, by about half of its enthalpy's mean size, so a lack of growth, or etching, may be false even where they agree.", "doubt": "The precursor's carbon has no sink in the model's main runs, so any that stays shuts the face, and limits the growth by assumption. A lack of deposition by the precursor alone, or a window's upper end, is therefore no sign that it's stable. In the other limit, if its carbon can also become graphite with no barrier, which may be too easy, the precursor alone first goes on depositing at 175 °C in rev-vdW-DF2. Only bare C atoms and chains become graphite, so any other fragments can jam the face, and delay that by over 100 K. IrO2 or IrO3 leaves as fast as its vapour pressure in the model allows at 325 to 350 and 425 to 650 °C in rev-vdW-DF2; 500 to 650 °C in r²SCAN+rVV10; 325 to 650 °C in optB88-vdW. That rate is an upper bound, and the pressure can be several powers of ten off, so any etching, onset or end of growth there is unsure. Up to 400 °C the film is etched as IrO3 in only some functionals (50 to 400 °C in RPBE), so that may be their error. At 50 °C that gas's vapour pressure is about 1e-21 Pa in rev-vdW-DF2, 1e-30 Pa in r²SCAN+rVV10, 1e-22 Pa in optB88-vdW and 1e2 Pa in RPBE.", "rev-vdW-DF2": {"outcomes": {"50 to 100 °C": "no growth of Ir", "125 to 300 °C": "self-limited growth", "325 to 425 °C": "unlimited growth, with solid C favoured", "450 to 650 °C": "etching"}, "°C": [100, 150, 200, 250, 300, 350, 400], "Ir in a cycle": [0.042, 1.2, 2.2, 3.4, 3.7, 4.7, 9.7], "Ir from the precursor alone, with no sink for its carbon": [0, 0.015, 0, 0.018, 0.36, 2.4, 8.9], "Ir from the precursor alone, if its residues can form solids, and its carbon graphite, with no barrier": [0, 0.11, 1.5, 22, 220, 1600, 8200], "earlier_cycles_that_did_grow_where_the_last_doesn't,_if_ten_or_more": {"100 °C": 10}, "C left in broken ligands by its first dose": [6.7, 5.9, 7.4, 13, 13, 8.8, 6.8], "at_100_°C_where_the_cycles_give_no_growth": {"left_on_each_nm2": {"CH3C(O)O*": 6.2, "O*": 0.96, "H*": 0.15}, "most_limiting_step": "CH3C(O)O* → CH2C(O)O* + H*, in the dose and purge of O3. Its barrier on the bare face is 1.30 eV. Made ten times faster both ways, it raises the growth a few cycles later from 0.042 to 0.3, the most of 31 tried that pile up no residue. Over the last 20 of 200 more cycles the mean growth is 0.34 with that haste, and 0.042 without."}}, "r²SCAN+rVV10": {"outcomes": {"50 to 75 °C": "no growth of Ir", "100 to 350 °C": "self-limited growth", "375 to 650 °C": "unlimited growth, with solid C favoured"}, "°C": [100, 150, 200, 250, 300, 350, 400], "Ir in a cycle": [0.42, 1.7, 1.8, 2.8, 3.4, 4.1, 10], "Ir from the precursor alone, with no sink for its carbon": [0, 0.0058, 0, 0, 0.11, 0.95, 7.5], "Ir from the precursor alone, if its residues can form solids, and its carbon graphite, with no barrier": [0, 0.021, 0.37, 4.4, 47, 370, 2200], "C left in broken ligands by its first dose": [7.5, 6.3, 5.0, 8.2, 10, 9.7, 8.7], "at_75_°C_where_the_cycles_give_no_growth": {"left_on_each_nm2": {"H*": 7.4, "CH3C(O)O*": 6.3, "O*": 3.1}, "most_limiting_step": "CH3C(O)O* → CH2C(O)O* + H*, in the dose and purge of O3. Its barrier on the bare face is 1.21 eV. Made ten times faster both ways, it raises the growth a few cycles later from 0.038 to 0.33, the most of 30 tried that pile up no residue. Over the last 20 of 200 more cycles the mean growth is 0.34 with that haste, and 0.038 without."}}, "optB88-vdW": {"outcomes": {"50 to 75 °C": "no growth of Ir", "100 °C": "no growth of Ir, with solid C favoured", "125 °C": "no growth of Ir", "150 to 325 °C": "self-limited growth", "350 to 475 °C": "unlimited growth, with solid C favoured", "500 to 650 °C": "etching"}, "°C": [100, 150, 200, 250, 300, 350, 400], "Ir in a cycle": [0, 0.15, 2.1, 3.6, 3.7, 4.2, 7.5], "Ir from the precursor alone, with no sink for its carbon": [0, 0.008, 0, 0.0073, 0.21, 1.9, 8.3], "Ir from the precursor alone, if its residues can form solids, and its carbon graphite, with no barrier": [0, 0.12, 2.1, 33, 340, 2400, 12000], "C left in broken ligands by its first dose": [7.3, 6.3, 11, 16, 16, 12, 5.7], "at_125_°C_where_the_cycles_give_no_growth": {"left_on_each_nm2": {"CH3C(O)O*": 6.4, "O*": 0.81}, "most_limiting_step": "CH3C(O)O* → CH2C(O)O* + H*, in the dose and purge of O3. Its barrier on the bare face is 1.42 eV. Made ten times faster both ways, it raises the growth a few cycles later from 0.013 to 0.081, the most of 33 tried that pile up no residue. Over the last 20 of 200 more cycles the mean growth is 0.084 with that haste, and 0.013 without."}}, "RPBE": {"outcomes": {"50 to 650 °C": "etching"}, "°C": [100, 150, 200, 250, 300, 350, 400], "Ir in a cycle": [-1.5, -6200000, -5800000, -5500000, -5300000, -5100000, -4900000], "Ir from the precursor alone, with no sink for its carbon": [0, 0, 0, 0, 0, 0, 0], "Ir from the precursor alone, if its residues can form solids, and its carbon graphite, with no barrier": [0, 0.0072, 0.036, 0.32, 0.53, 0.47, 0.38], "C left in broken ligands by its first dose": [0, 0.23, 0.91, 0.76, 0.98, 0.93, 0.73]}, "rev-vdW-DF2, if every adsorbate crowds every other": {"50 to 200 °C": "no growth of Ir, with solid IrO2 favoured", "225 to 300 °C": "self-limited growth", "325 to 425 °C": "unlimited growth, with solid C favoured", "450 to 650 °C": "etching"}}, "one_simulated_cycle": {"about": "Cycle 3 of rev-vdW-DF2's simulation at 225 °C, on each nm². Only the largest amounts are given.", "doses": [{"dose": "Ir(acac)(CO)2", "gases_given_off_less_taken_up": {"CO(g)": 9.9, "H2(g)": 5.5, "Ir(acac)(CO)2(g)": -3.1}, "left_after_its_purge": {"CH*": 4.6, "CH3C(C)O*": 2.0, "CCO*": 0.54, "CH2C*": 0.069, "CO*": 0.062}}, {"dose": "O3", "gases_given_off_less_taken_up": {"O2(g)": 1000000, "O3(g)": -680000, "CO2(g)": 12, "H2O(g)": 5.4, "H2(g)": 0.015}, "left_after_its_purge": {"O*": 12, "IrO3*": 0.12}}, {"dose": "H2", "gases_given_off_less_taken_up": {"H2(g)": -12, "H2O(g)": 12}, "left_after_its_purge": {}}]}, "simulated_window_up_to_400_°C": {"rev-vdW-DF2": "125 to 300 °C", "r²SCAN+rVV10": "100 to 350 °C", "optB88-vdW": "150 to 325 °C", "RPBE": "none", "agreement": "The functionals disagree on whether there is one.", "rev-vdW-DF2, if every adsorbate crowds every other": "225 to 300 °C", "rev-vdW-DF2, if the steps whose tops weren't found have no barrier": "125 to 300 °C", "what the precursor's own deposition leaves of each window if its carbon can also become graphite with no barrier": {"rev-vdW-DF2": "125 to 175 °C", "r²SCAN+rVV10": "100 to 200 °C", "optB88-vdW": "150 °C"}, "caveat": "Within rev-vdW-DF2's window, a long dose of the precursor by itself favours solid C. It might go on decomposing on that solid, which the model can't show, so a real window may end far lower.", "solids_within_a_cycle": "At 225 °C rev-vdW-DF2 favours solid C after Ir(acac)(CO)2, by 0.89 eV an atom; and IrO2 after O3, by 1.07 eV an atom. The model keeps such atoms on top, for another dose to remove, so a real film may be less pure, or that solid."}}